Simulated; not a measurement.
{"formula": "Y2MnCo2", "space_group": "Immm", "property": "Bader charges", "method": {"name": "r²SCAN, with Bader's analysis of the density", "program": "our DFT code", "known_error": "In our tests on over 100 crystals, our DFT code's and VASP's mean charges of an element differed by 0.01 e in the median, and by about 0.3 e at most, in perchlorates, where our DFT code's match a calculation with all the electrons."}, "notes": ["A Bader charge is not an oxidation state: in a salt it's usually smaller, and in an alloy it also counts how the atoms share the space.", "Our own script averages the atoms' charges, and gives any maximum of the density on a bond between two like atoms of a non-metal or metalloid to those atoms.", "Electrons between the atoms, as in an electride, count as an atom's unless the density has a maximum there.", "The remaining notes are on the crystal's structure and ground state.", "r²SCAN puts the magnetic metals Cr, Fe and Co too low in energy beside many of their compounds, so one that has been made can seem unstable, most of all where that element is among its competing phases.", "r²SCAN can give a metal moments that are too large, or that the real one lacks, and can choose the wrong order."], "values": {"mean_charges_e": {"Y": 1.48, "Mn": -0.27, "Co": -1.34}, "mean_basin_volumes_Å3": {"Y": 16.3, "Mn": 19.2, "Co": 21.1}}, "structure": {"cell": {"a": 4.026, "b": 5.46, "c": 8.566}, "sites": [["Y", "4i", 0, 0, 0.2945], ["Mn", "2b", 0, 0.5, 0.5], ["Co", "4g", 0, 0.2894, 0]], "relaxed_in": "r²SCAN", "starting_structure": "a calculated one from the Alexandria database"}, "ground_state": {"method": "r²SCAN", "program": "our DFT code", "energy_above_hull_meV_per_atom": 57, "magnetic_order": "antiferromagnetic"}, "run_times": {"this_property": ["Our DFT code, r²SCAN single point with Bader charges (10 atoms, 540 k-points, spin-polarised): 33 s on 16 vCPUs (AMD EPYC)."]}}